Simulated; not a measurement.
{"formula": "AuRhS2", "space_group": "R-3m", "property": "refractive index and optical absorption", "method": {"name": "r²SCAN by independent particles, moved to HSE06's gap, without excitons, local fields, phonons or spin–orbit coupling", "program": "dft", "known_error": "In our tests on 54 crystals with direct gaps over 1.2 eV, it missed the refractive index measured below the gap by 3% on average, while Abbe numbers were about a quarter too high, and absorption near the edge was often only half the measured."}, "notes": ["The onsets share the error of HSE06's gap. In our tests on 13 compounds of Ru, Rh or Os without moments, to which it gave under 2.3 eV, HSE06's gap was always wider than the measured one, by 0.35 eV on average.", "Coordinates of k are in the reciprocal axes of the conventional cell."], "values": {"refractive_index_at_long_wavelengths": 3.24, "electronic_permittivity": 10.5, "refractive_index_at_589_nm": 3.81, "refractive_index_at_589_nm_by_polarisation": {"across c": 3.64, "along c": 4.12}, "birefringence_at_long_wavelengths": 0.227, "birefringence_at_589_nm": 0.475, "abbe_number": null, "onset_of_direct_absorption_at_1_per_μm_eV": 2.34, "onset_above_band_gap_eV": 0.73, "onset_of_direct_absorption_at_10_per_μm_eV": 2.42, "direct_absorption_at_589_nm_per_μm": 0, "efficiency_of_an_ideal_solar_cell_0.5_μm_thick_by_direct_absorption_percent": 9.8}, "structure": {"cell": {"a": 3.548, "c": 20.897}, "sites": [["Au", "3a", 0, 0, 0], ["Rh", "3b", 0, 0, 0.5], ["S", "6c", 0, 0, 0.1099]], "relaxed_in": "r²SCAN", "starting_structure": "a calculated one from the Open Quantum Materials Database"}, "ground_state": {"method": "r²SCAN", "program": "dft", "energy_above_hull_meV_per_atom": 0, "magnetic_order": "none"}, "notes_on_the_results": {"notes": ["Every transition is moved up by 0.97 eV, which makes the least direct gap 2.34 eV, as in HSE06. The band gap in HSE06 is 1.61 eV, and without phonons nothing is absorbed between the two.", "The transition across r²SCAN's least direct gap, at a point near k = (0, 0.28, 0.93), is allowed: its Kane energy 2|p|²/m is 1.39 eV, as a mean over polarisations (0.44 across c and 3.3 along c).", "Up to 9 eV, the mean ε₂, smoothed, has peaks of 15 at 3.8 eV, 13 at 5.2 eV and 8.8 at 6.5 eV.", "The mean index rises by 0.6488 from 656 to 486 nm, for an Abbe number of 4.3, which doesn't count, since the crystal absorbs at or near those wavelengths.", "Sunlight (AM1.5G) offers 25.2 mA/cm² above the band gap of 1.61 eV, of which a film 500 nm thick on a mirror, with no reflection at its front, absorbs 8.3 by direct transitions. With only the radiative loss of a perfect absorber with that gap, a film's efficiency would be 9.8%. With so indirect a gap a real film also absorbs with a phonon's help, as silicon does, and could be far more efficient.", "Spin–orbit coupling, which is left out, narrows the band gap by 0.08 eV, but hardly changes the least direct one.", "The remaining notes are on the crystal's structure and ground state.", "At its size, the gap in r²SCAN is typically 20 to 40% too narrow, by our tests, and can be under half the real one."]}, "run_times": {"this_property": ["HSE06 single point with band energies (4 atoms, 256 k-points, bands at 4 k-points): 20 s on 16 vCPUs (AMD EPYC).", "r²SCAN single point with independent-particle optics, 2 runs (4 atoms, 256 k-points): 4 s (1 k-point for the optics, 12 empty bands) and 94 s (21 empty bands) on 4 vCPUs (AMD EPYC).", "Together these used 12 vCPU-minutes."]}}